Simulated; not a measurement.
{"formula": "YNi3Be2", "space_group": "P6/mmm", "property": "optical response and colour of a metal", "method": {"name": "r²SCAN", "program": "dft", "known_error": "In our tests on 21 metals, its reflectance near 633 nm missed the measured one by 4 percentage points in the median, but by 19 to 28 in copper, TiN and AuAl₂, and in an earlier test by 38 in VN."}, "notes": ["The spectrum is that of independent particles, without local fields or spin–orbit coupling. The free electrons' damping isn't calculated, but taken as 0.1 eV. The transitions between bands are smeared by 0.1 eV, and their lifetimes, which would smooth peaks and dips, are left out.", "A reflectance is a flat surface's at normal incidence, and the colour is that of its mirror reflection in daylight. They and ε are means over polarisations. The film is free-standing and has that mean ε, and the sunlight is AM1.5G. The sphere is far smaller than the wavelength, and a value for a range is a mean over photon energy. The dip is the lowest clear local minimum from 390 to 750 nm, and its place is only rough.", "The lowest plasmon is taken as the first energy at which ε₁ rises through zero with an ε₂ under 2, or under 5 if that zero is sharp. The strongest peak of energy loss can lie far higher. Over 8 eV ε₁ often grazes zero, so the plasmon can be many eV wide, and another zero could have counted. Its energy hasn't been tested against measurement."], "structure": {"cell": {"a": 4.979, "c": 3.4}, "sites": [["Y", "1a", 0, 0, 0], ["Ni", "3g", 0.5, 0, 0.5], ["Be", "2c", "1/3", "2/3", 0]], "relaxed_in": "r²SCAN", "starting_structure": "a calculated one from the Alexandria database"}, "values": {"unscreened_plasma_energy_of_free_electrons_eV": 4.9, "least_unscreened_plasma_energy_over_polarisations_eV": 3.63, "polarisation_of_plasmon_and_onset": "along c", "lowest_plasmon_eV": 11.54, "interband_onset_eV": null, "reflectance_percent": {"450 nm": 44, "550 nm": 63, "633 nm": 73, "650 nm": 73}, "permittivity_at_633_nm": {"ε1": -14, "ε2": 14}, "dip_in_reflectance": {"wavelength_nm": 410, "reflectance_percent": 39}, "interband_ε2": {"0.5 eV": 96, "0.75 eV": 52, "1 eV": 36, "1.25 eV": 34, "1.5 eV": 28, "2 eV": 12, "3 eV": 8.3, "5 eV": 5.7}, "plasmonic_quality_−ε1/ε2_at_633_nm": 1.0, "colour_CIELAB": {"L*": 84, "a*": 1, "b*": 18, "C*": 18}, "sunlight_absorbed_by_an_opaque_piece_percent": 33, "daylight_through_a_10_nm_film_percent": 36, "width_of_hyperbolic_range_eV": 0.0, "absorption_of_a_small_sphere_in_water_um2_per_um3": {"400 to 700 nm": 23, "700 to 1350 nm": 3.6}, "mean_interband_ε2_from_800_to_2500_nm": 46}, "ground_state": {"method": "r²SCAN", "program": "dft", "energy_above_hull_meV_per_atom": 0, "magnetic_order": "none"}, "notes_on_the_results": {"notes": ["The free electrons' plasma energy is 4.90 eV (3.6 across c and 6.8 along c). The plasmon is given for light polarised along c, where the crystal conducts best. That polarisation's ε₁ first rises through zero at 8.34 eV, but with an ε₂ of 2.4 that is too damped to count as a plasmon. With such a loss a zero counts only if its width is under a fifth of its energy, and this one's width is more than that energy. The lowest zero that is sharp, or has little loss, is the plasmon at 11.54 eV.", "Up to 8 eV, the mean ε₂ of the transitions between bands has a local peak of 13 at 3.4 eV. For light polarised along c, the ε₂ of the transitions between bands is already over 1 at 0.3 eV, the lowest energy that is looked at, so no onset is given. A clear window, in which it stays under 1 just above the plasmon, is looked for only where the plasmon lies under 5 eV.", "At 633 nm, by axis, ε is −12 + 17i across c and −19 + 8.8i along c. Depending on the polarisation, it reflects 68% across c and 83% along c, a contrast of 16 points by the unrounded values.", "Between 0.5 and 5 eV, a small sphere of it in water absorbs with its most prominent peak at 2.74 eV, where its cross-section for each volume is 37 μm² per μm³ and ε is −4.1 + 7.1i for the polarisation that absorbs most. By 5 eV that cross-section has risen further, to 88. The sphere's plasmon needs ε₁ near −3.5 and a small ε₂.", "From 2.83 eV to 3.42 eV, ε₁ is negative for one polarisation and positive for another, and that is the widest of several such stretches. But to count as hyperbolic it has to be larger in size than ε₂ in both, and no such range is 0.05 eV wide. Within that stretch it comes nearest at 3.04 eV, where ε is 2.5 + 8.7i across c and −2.4 + 8.5i along c."]}, "run_times": {"this_property": ["r²SCAN single point with independent-particle optics (6 atoms, 1,053 k-points, 83 bands, k·p interpolation between the k-points): 49 s on 4 vCPUs (Intel Xeon)."]}}